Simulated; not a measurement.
{"formula": "C7H3BaNO4", "space_group": "C2/c", "property": "Bader charges", "method": {"name": "r²SCAN+rVV10, with Bader's analysis of the density", "program": "our DFT code", "known_error": "In our tests on over 100 crystals, our DFT code's and VASP's mean charges of an element differed by 0.01 e in the median, and by about 0.3 e at most, in perchlorates, where our DFT code's match a calculation with all the electrons."}, "notes": ["Sites are numbered by element in the order of the structure's list, and are given only where an element's atoms differ by 0.05 e or more.", "A Bader charge is not an oxidation state: in a salt it's usually smaller, and in an alloy it also counts how the atoms share the space.", "Our own script averages the atoms' charges, and gives any maximum of the density on a bond between two like atoms of a non-metal or metalloid to those atoms.", "The remaining notes are on the crystal's structure and ground state.", "The gap in r²SCAN+rVV10 is typically 20 to 30% too narrow, by our tests."], "structure": {"cell": {"a": 11.668, "b": 7.127, "c": 17.417, "beta": 93.21}, "sites": [["Ba", "8f", 0.1671, 0.145, 0.1942], ["C", "8f", 0.0391, 0.2112, 0.9036], ["C", "8f", 0.053, 0.2872, 0.4592], ["C", "8f", 0.0683, 0.2954, 0.5969], ["C", "8f", 0.0968, 0.1764, 0.9742], ["C", "8f", 0.1059, 0.3181, 0.3828], ["C", "8f", 0.1139, 0.3362, 0.5268], ["C", "8f", 0.1356, 0.3398, 0.6707], ["O", "8f", 0.0589, 0.2362, 0.3249], ["O", "8f", 0.1284, 0.2273, 0.7261], ["O", "8f", 0.1931, 0.4204, 0.3825], ["O", "8f", 0.1977, 0.4848, 0.6726], ["N", "8f", 0.0522, 0.2098, 0.0416], ["H", "8f", 0.0771, 0.1765, 0.85], ["H", "8f", 0.1826, 0.1166, 0.9766], ["H", "8f", 0.1971, 0.4015, 0.5243]], "relaxed_in": "r²SCAN+rVV10", "starting_structure": "a measured one from the Crystallography Open Database"}, "values": {"mean_charges_e": {"Ba": 1.7, "C": 0.65, "O": -1.3, "N": -1.31, "H": 0.09}, "charges_of_unlike_sites_e": {"C1": -0.03, "C2": 0.53, "C3": -0.03, "C4": 0.57, "C5": 1.76, "C6": -0.01, "C7": 1.75, "H1": 0.12, "H2": 0.06, "H3": 0.09}, "mean_basin_volumes_Å3": {"Ba": 24.7, "C": 8.1, "O": 16.5, "N": 14.4, "H": 5.9}}, "ground_state": {"method": "r²SCAN+rVV10", "program": "our DFT code", "energy_above_hull_meV_per_atom": 190, "magnetic_order": "none"}, "run_times": {"this_property": ["Our DFT code, r²SCAN+rVV10 single point with Bader charges (64 atoms, 72 k-points): 42 s on 16 vCPUs (AMD EPYC)."]}}